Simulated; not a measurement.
{"formula": "AgZnAl2", "space_group": "P2/m", "property": "plasma frequency and Fermi velocity", "method": {"name": "r²SCAN", "program": "The DFT code and BoltzTraP2 26.3.1", "known_error": "In our tests on 28 metals, its plasma frequencies missed the measured ones by 13% in the median and were mostly too high, most of all in the magnets Fe and FeSn, at 1.7 and 2.6 times the measured."}, "notes": ["BoltzTraP2 interpolated the bands from 2304 irreducible k-points. The sums over the Fermi surface are at 300 K, without spin–orbit coupling. The plasma frequency is Drude's, unscreened. All electrons are taken to have one mean free path λ, which isn't calculated. Correlations that make electrons heavier are left out."], "caution": "The crystal's structure or ground state is in some doubt; see the notes after the results.", "structure": {"cell": {"a": 4.659, "b": 2.949, "c": 4.984, "beta": 111.37}, "sites": [["Ag", "1a", 0, 0, 0], ["Zn", "1f", 0, 0.5, 0.5], ["Al", "1e", 0.5, 0.5, 0], ["Al", "1g", 0.5, 0, 0.5]], "relaxed_in": "r²SCAN", "starting_structure": "a calculated one from the Alexandria database"}, "values": {"plasma_frequency_eV": 8.67, "rms_fermi_velocity_1e5_m_per_s": 12.5, "resistivity_times_mean_free_path_1e-16_ohm_m2": 8.49, "lowest_plasma_frequency_eV": 7.26, "highest_plasma_frequency_eV": 9.31, "resistivity_times_mean_free_path_along_best_axis_1e-16_ohm_m2": 7.52, "resistivity_times_mean_free_path_along_worst_axis_1e-16_ohm_m2": 11.2}, "ground_state": {"method": "r²SCAN", "program": "dft", "energy_above_hull_meV_per_atom": 44, "magnetic_order": "none"}, "notes_on_the_results": {"notes": ["The plasma frequency is 9.31 eV along b, 9.29 at 3° from c and 7.26 at 3° from the normal to the bc plane, with a root mean square of 8.67. On their own k-mesh, these sums have 0.30 states per eV and atom at the Fermi level.", "The resistivity times λ is 7.52 × 10⁻¹⁶ Ω m² at 2° from c, 7.62 along b and 11.2 at 2° from the normal to the bc plane, with a harmonic mean of 8.49.", "The remaining notes are on the crystal's structure and ground state.", "Another structure of this formula, one from Alexandria in space group R-3m, lies 14 meV per atom below the crystal."]}, "run_times": {"this_property": ["r²SCAN single point with band energies, 3 runs (4 atoms, 672 k-points): from 8 s (bands at 329 k-points) to 8 s (bands at 320 k-points) on 4 vCPUs (AMD EPYC), summing to 24 s.", "r²SCAN single point with band energies, 3 runs (4 atoms, 672 k-points): from 5 s (bands at 852 k-points) to 13 s (bands at 1,152 k-points) on 16 vCPUs, summing to 24 s.", "BoltzTraP2, band interpolation and Boltzmann transport, 3 runs (4 atoms, 4 bands): from 9 s (329 irreducible k-points) to 31 s (2,304 irreducible k-points) on 4 vCPUs (Intel Xeon), summing to 50 s.", "Together these used 11 vCPU-minutes."]}}